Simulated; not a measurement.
{"subject": "Diffusion of one Ti adatom on Ta(110)", "series": ["Adatoms on Ta(110), in which the adatom changes", "Ti adatoms on metals' bcc (110) faces, in which the substrate's metal changes"], "substrate": "The cell has Ta₆₄ and one adatom, in 11.41 × 11.41 Å at 109°, and is 22.5 Å high. It was cut from the bcc crystal (a = 3.294 Å in r²SCAN+rVV10), with close-packed rows along x, and its lowest 32 atoms are held. The clean slab was relaxed in each semilocal method, also from one random shake, which found nothing lower by over 0.02 eV. No other reconstruction was tried, whatever the real face does.", "method": {"r²SCAN+rVV10": "Plane-wave PAW in the DFT code, with a cutoff of 450 eV (the middle of a smooth one), 3 × 3 k-points centred on Γ, Gaussian smearing of 0.15 eV extrapolated to zero, and a dipole correction. Spin is collinear, with a free moment. Each site and saddle is converged to 0.03 eV/Å on DFT's own forces, and each saddle's DFT curvature along its path is negative or nearly zero, unless a doubt says otherwise. Forces had an SCF tolerance of 1e-6 eV an atom, which is looser than the default. Each energy had the default, and the program's search for lower electronic states.", "PBEsol": "Converged in the same way at its own lattice constant (-0.4%), with a cutoff of 420 eV. Its points began at r²SCAN+rVV10's, and it had no search of its own for other sites or paths.", "RPBE": "Converged in the same way at its own lattice constant (+1.4%), with a cutoff of 420 eV. Its points began at r²SCAN+rVV10's, and it had no search of its own for other sites or paths.", "search": "The learned potential PET-MAD-S v1.6.0 and then PET-OMat-S v1.0.0, corrected to this case's 12 r²SCAN+rVV10 points, proposed the structures. From 6 unlike places it found 1 site and traced 2 paths between sites, and 2 exchanges with one surface atom, of which DFT followed the lowest if it came within about 0.6 eV of the hops. Every energy here is DFT's, but which sites a saddle joins, and the stability of each point in other directions, rest on that corrected potential. An exchange that DFT didn't follow can still end far below the adatom's lowest site.", "left_out": "The energies have no zero-point or thermal part, and no spin–orbit coupling. The cell is neutral, and the surface has no defects but those named."}, "known_errors": ["Against 87 measured barriers on flat faces, mostly of metals, r²SCAN+rVV10's median error is 26% (0.08 eV), more often too high than too low, which misses our mark of 20%. Between cases that share an adatom or a substrate and differ by over 0.1 eV, it has the right order in 169 of 186 pairs, with a mean error of 47% of the mean difference. The measurements have errors too, and those of different laboratories sometimes differ severalfold. On the 67 that all three have, the median errors are 25% in r²SCAN+rVV10, 26% in PBEsol and 19% in RPBE.", "Against 26 measured adsorption energies of metal atoms, nearly all on metals, r²SCAN+rVV10's median error is 26% (0.53 eV; always guessing the measured median gives 15%), and it binds too strongly in 21. That misses our mark of 10%.", "A harder search from other starts, begun on another potential, was made for 24 random cases of this sort. It changed none of 31 barriers by over 0.03 eV, and 2 more had a value in only one of the searches. Rearranged structures are only met by chance, and it met one over 0.1 eV below the usual search's lowest in 1 of those cases. In one its lowest site was 1.6 eV (20%) higher.", "In 15 random cases on flat metals, two more layers with a finer k-mesh and more vacuum changed barriers by a mean of 0.01 eV (2% of their mean size) and at most 0.03 eV, and adsorption energies by a mean of 0.04 eV (1% or less of their mean size) and at most 0.14 eV. In 1 case the larger cell gave no barrier. In one more the two cells' lowest sites were unlike structures, 2.8 eV apart.", "In 11 random cases on flat metals, a wider cell changed barriers by a mean of 0.01 eV (3% of their mean size) and at most 0.07 eV, and adsorption energies by a mean of 0.04 eV (1% of their mean size) and at most 0.11 eV. In one more the two cells' lowest sites were unlike structures, 1.1 eV apart."], "meanings": "An adsorption energy is from the clean slab and the free atom, and is negative where the atom binds. A barrier for hopping is the highest saddle on the lowest route that was found from the adatom's lowest site to a copy of it, less that site's energy. A structure counts as rearranged, and not as a site, if an atom of the slab has left its place, or if the adatom lies over 2 Å below where it would touch the slab from above (by covalent radii).", "energies_eV": {"barrier for hopping, in the easiest direction": {"r²SCAN+rVV10": 0.188, "PBEsol": 0.294, "RPBE": 0.246}, "adsorption energy": {"r²SCAN+rVV10": -4.652, "PBEsol": -5.383, "RPBE": -4.456}}, "agreement_between_methods": ["The barrier for hopping spans 0.106 eV among these 3 methods, or 44% of their mean size.", "The adsorption energy spans 0.927 eV among these 3 methods, or 19% of their mean size.", "They agree on the sign of each energy that more than one of them gives."], "rates_per_second": {"about": "At 25, 100, 250 and 400 °C, for crossing one copy of that saddle from the site that its barrier counts from, by transition-state theory with no tunnelling or recrossing. Every method takes r²SCAN+rVV10's prefactors, which treat the adatom alone, on a held slab, as a quantum harmonic oscillator. The prefactors haven't been checked against measurements, and an error of 0.1 eV in a barrier changes a rate 49-fold at 25 °C and 5.6-fold at 400 °C.", "hopping, in the easiest direction": {"prefactor": "2.0e12, 2.0e12, 2.0e12, 2.0e12 (from vibrations of 1.7, 3.6 and 6.0 THz at the site, and 3.0 and 6.1 THz across the saddle)", "r²SCAN+rVV10": "1.4e9, 5.9e9, 3.1e10, 7.9e10", "PBEsol": "2.2e7, 2.2e8, 3.0e9, 1.3e10", "RPBE": "1.4e8, 9.7e8, 8.7e9, 2.9e10", "fastest_over_slowest": "62, 27, 10, 6.2"}}, "routes_in_r²SCAN+rVV10": {"barrier for hopping, in the easiest direction": "Routes of this height span the whole plane. On the corrected potential one of them has 1 move, of 2.9 Å, and advances by (-2.9, 0.0) Å."}, "sites_and_saddles_in_r²SCAN+rVV10": {"lowest site": {"place": "a long bridge (the lattice's own site)", "nearest_neighbours_A": "2 Ta at 2.64, 1 Ta at 3.01, 1 Ta at 3.02", "height_over_the_clean_slab's_outermost_atom_A": 1.98, "most_displaced_atom_of_the_slab": "Ta, by 0.07 Å", "adatom's_Bader_charge_e": 0.54, "adatom's_Hirshfeld_moment_muB": 1.63, "cell's_moment_muB": 2.17, "change_in_the_work_function_eV": -0.64, "atoms_around_the_adatom_A": "Ti 0.00 0.00 0.00; Ta 0.97 1.38 -2.03; Ta -0.98 -1.38 -2.03; Ta 1.90 -1.34 -1.92; Ta -1.90 1.34 -1.92; Ta 0.00 0.00 -4.24"}, "saddle of the hop": {"energy_over_the_lowest_site_eV": 0.188, "place": "a short bridge", "nearest_neighbours_A": "2 Ta at 2.61", "height_over_the_clean_slab's_outermost_atom_A": 2.07, "most_displaced_atom_of_the_slab": "Ta, by 0.13 Å", "adatom's_Bader_charge_e": 0.54, "adatom's_Hirshfeld_moment_muB": 1.71, "cell's_moment_muB": 1.5, "change_in_the_work_function_eV": -0.69, "adatom's_rough_share_of_the_motion_along_the_path": 0.95, "atoms_around_the_adatom_A": "Ti 0.00 0.00 0.00; Ta -0.53 1.40 -2.14; Ta 0.53 -1.40 -2.14; Ta -2.31 -1.27 -1.99; Ta 2.31 1.27 -1.99; Ta -3.37 1.34 -2.03; Ta 3.37 -1.34 -2.03"}}, "clean_surface": {"work_function_eV": {"r²SCAN+rVV10": 4.99, "PBEsol": 4.88, "RPBE": 4.65}, "top_layer's_d_band_centre_from_the_Fermi_level_eV": {"r²SCAN+rVV10": {"Ta": 1.23}}}, "free_atom": {"moment_muB": {"r²SCAN+rVV10": 4.0, "PBEsol": 4.0, "RPBE": 3.7}, "note": "Each is that method's lowest state, while the real atom has 2 unpaired electrons (by ASE's table)."}, "notes_on_the_results": {"doubts": ["The methods give the adatom unlike spins at its lowest site, with 1.6 μB in r²SCAN+rVV10, 0.0 μB in PBEsol and 1.1 μB in RPBE."]}, "run_times": ["r²SCAN+rVV10 relaxation of a bulk metal in the DFT code (1 atoms): 12 s on 8 vCPUs (AMD EPYC).", "r²SCAN+rVV10 relaxation of a clean slab (64 atoms): 846 s on 16 vCPUs (AMD EPYC).", "search for sites and paths on the learned potential PET-MAD-S v1.6.0 (65 atoms): 192 s on 8 vCPUs (AMD EPYC).", "r²SCAN+rVV10 single points that steer the search in the DFT code, 3 runs (65 atoms): 663 to 737 s each on 16 vCPUs (AMD EPYC, Intel Xeon).", "search for sites and paths on the learned potential PET-OMat-S v1.0.0, corrected to the DFT points so far, 2 runs (65 atoms): 136 to 137 s each on 8 vCPUs (AMD EPYC).", "r²SCAN+rVV10 points that settle a minimum, and its search for lower states, in the DFT code (65 atoms): 2,061 s on 16 vCPUs (Intel Xeon 6975P-C).", "r²SCAN+rVV10 points that settle a saddle, and its search for lower states, in the DFT code (65 atoms): 2,278 s on 16 vCPUs (Intel Xeon).", "r²SCAN+rVV10 single point of a clean slab, with the search for lower states, in the DFT code (64 atoms): 767 s on 16 vCPUs (AMD EPYC).", "r²SCAN+rVV10 states of a free atom in the DFT code (1 atoms): 146 s on 8 vCPUs (AMD EPYC).", "r²SCAN+rVV10 single points for the adatom's vibrations in the DFT code, 2 runs (65 atoms): 1,809 to 1,876 s each on 16 vCPUs (Intel Xeon, Intel Xeon 6975P-C).", "PBEsol relaxation of a bulk metal in the DFT code (1 atoms): 8 s on 8 vCPUs (AMD EPYC).", "PBEsol relaxation of a clean slab, 2 runs (64 atoms): 30 to 420 s each on 16 vCPUs (AMD EPYC).", "PBEsol single point of a clean slab, with the search for lower states, in the DFT code (64 atoms): 391 s on 16 vCPUs (AMD EPYC).", "PBEsol states of a free atom in the DFT code (1 atoms): 24 s on 8 vCPUs (AMD EPYC).", "PBEsol points that settle a minimum, and its search for lower states, in the DFT code (65 atoms): 2,643 s on 16 vCPUs (Intel Xeon).", "PBEsol points that settle a saddle, and its search for lower states, in the DFT code (65 atoms): 1,479 s on 16 vCPUs (AMD EPYC 9755).", "RPBE relaxation of a bulk metal in the DFT code (1 atoms): 9 s on 8 vCPUs (AMD EPYC).", "RPBE relaxation of a clean slab, 2 runs (64 atoms): 38 to 529 s each on 16 vCPUs (AMD EPYC).", "RPBE single point of a clean slab, with the search for lower states, in the DFT code (64 atoms): 413 s on 16 vCPUs (AMD EPYC).", "RPBE states of a free atom in the DFT code (1 atoms): 65 s on 8 vCPUs (AMD EPYC).", "RPBE points that settle a minimum, and its search for lower states, in the DFT code (65 atoms): 1,091 s on 16 vCPUs (Intel Xeon).", "RPBE points that settle a saddle, and its search for lower states, in the DFT code (65 atoms): 1,195 s on 16 vCPUs (Intel Xeon)."]}